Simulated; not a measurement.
{"formula": "MnInCrO4", "space_group": "Imma", "property": "electric field gradients and quadrupole couplings", "method": {"name": "r²SCAN+U (U = 1.7 eV on Mn and 1 eV on Cr)", "program": "dft", "known_error": "In our tests on 74 crystals, none a known magnet or with a U, 83 quadrupole couplings lay typically 10% from the measured ones, but small ones can be far off, and in four salts with nearly degenerate d orbitals Fe's Mössbauer splittings were mostly 1.6 to 3 times too large."}, "notes": ["The gradients are for atoms at rest. Vzz is the tensor's principal value of largest size. A coupling is the size of eQVzz/h, for the isotope's tabulated quadrupole moment Q (Stone, IAEA, INDC(NDS)-0833, 2021). A site's number counts its element's sites in the structure's order.", "Spin–orbit coupling is left out, which can move the gradients at and beside In. In our tests it moved some heavy elements' by next to nothing, and Bi's in Bi₂Se₃ by over half.", "The remaining notes are on the crystal's structure and ground state.", "In our tests on oxides, the gap in r²SCAN with a U missed measured ones by 0.5 eV on average, and was about as often too wide as too narrow.", "r²SCAN+U can choose the wrong magnetic order, or give one to a crystal that really has none."], "structure": {"cell": {"a": 6.075, "b": 6.29, "c": 8.777}, "sites": [["Mn", "4e", 0, 0.25, 0.6263], ["In", "4a", 0, 0, 0], ["Cr", "4c", 0.25, 0.25, 0.25], ["O", "8h", 0, 0.0344, 0.247], ["O", "8i", 0.2393, 0.25, 0.021]], "relaxed_in": "r²SCAN+U (U = 1.7 eV on Mn and 1 eV on Cr)", "starting_structure": "a calculated one from the Alexandria database"}, "values": {"sites": {"Mn": {"Vzz_1e21_V_per_m2": 0.62, "asymmetry": 0.31, "isotope": "55Mn", "quadrupole_coupling_size_MHz": 4.91, "highest_NQR_line_MHz": 1.45}, "In": {"Vzz_1e21_V_per_m2": -6.41, "asymmetry": 0.73, "Vzz_axis": "at 49° to its shortest bond (to O)", "isotope": "115In", "quadrupole_coupling_size_MHz": 120, "highest_NQR_line_MHz": 19.0}, "Cr": {"Vzz_1e21_V_per_m2": 1.22, "asymmetry": 0.73, "isotope": "53Cr", "quadrupole_coupling_size_MHz": 4.42, "highest_NQR_line_MHz": 2.4}, "O1": {"Vzz_1e21_V_per_m2": -1.49, "asymmetry": 0.68, "isotope": "17O", "quadrupole_coupling_size_MHz": 0.92, "highest_NQR_line_MHz": 0.257}, "O2": {"Vzz_1e21_V_per_m2": 0.98, "asymmetry": 0.32, "isotope": "17O", "quadrupole_coupling_size_MHz": 0.609, "highest_NQR_line_MHz": 0.179}}}, "ground_state": {"method": "r²SCAN+U", "program": "dft", "energy_above_hull_meV_per_atom": 36, "magnetic_order": "antiferromagnetic"}, "notes_on_the_results": {"notes": ["By Löwdin's projections, In's p orbital along the axis of Vzz holds 0.43 electrons, and the two across it 0.42 each on average. These counts move charge from anions to cations, so they compare only between sites with like neighbours, and to about 0.03 electron. In our tests an imbalance of under 0.2 electron followed the gradient poorly.", "The gradients are those of the magnetic state, whose order, uneven filling of the orbitals or slight distortion can give a site a gradient or an asymmetry that the structure's symmetry forbids. Where it makes a site's atoms differ, the largest is given. Vzz runs from −1.49 to −1.33 at O1. An NQR line leaves out the hyperfine field of that order, which would split it."]}, "run_times": {"this_property": ["r²SCAN+U single point with electric field gradients (28 atoms, 108 k-points, spin-polarised): 56 s on 16 vCPUs (AMD EPYC).", "r²SCAN+U single point (28 atoms, 108 k-points, spin-polarised): 79 s on 16 vCPUs (Intel Xeon).", "Together these used 36 vCPU-minutes."]}}